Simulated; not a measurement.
{"formula": "HfTiW", "space_group": "Imma", "property": "optical response and colour of a metal", "method": {"name": "r²SCAN", "program": "dft", "known_error": "In our tests on 21 metals, its reflectance near 633 nm missed the measured one by 4 percentage points in the median, but by 19 to 28 in copper, TiN and AuAl₂, and in an earlier test by 38 in VN."}, "notes": ["The spectrum is that of independent particles, without local fields or spin–orbit coupling. The free electrons' damping isn't calculated, but taken as 0.1 eV. The transitions between bands are smeared by 0.1 eV, and their lifetimes, which would smooth peaks and dips, are left out.", "A reflectance is a flat surface's at normal incidence, and the colour is that of its mirror reflection in daylight. They and ε are means over polarisations. The film is free-standing and has that mean ε, and the sunlight is AM1.5G. The sphere is far smaller than the wavelength, and a value for a range is a mean over photon energy. The dip is the lowest clear local minimum from 390 to 750 nm, and its place is only rough.", "The lowest plasmon is taken as the first energy at which ε₁ rises through zero with an ε₂ under 2, or under 5 if that zero is sharp. The strongest peak of energy loss can lie far higher. Over 8 eV ε₁ often grazes zero, so the plasmon can be many eV wide, and another zero could have counted. Its energy hasn't been tested against measurement."], "structure": {"cell": {"a": 5.212, "b": 5.587, "c": 7.521}, "sites": [["Hf", "4e", 0, 0.25, 0.6244], ["Ti", "4a", 0, 0, 0], ["W", "4c", 0.25, 0.25, 0.25]], "relaxed_in": "r²SCAN", "starting_structure": "a calculated one from the Alexandria database"}, "values": {"unscreened_plasma_energy_of_free_electrons_eV": 3.42, "least_unscreened_plasma_energy_over_polarisations_eV": 3.05, "polarisation_of_plasmon_and_onset": "along a", "lowest_plasmon_eV": 20.0, "interband_onset_eV": null, "reflectance_percent": {"450 nm": 62, "550 nm": 55, "633 nm": 53, "650 nm": 53}, "permittivity_at_633_nm": {"ε1": 7.6, "ε2": 23}, "dip_in_reflectance": {"wavelength_nm": 660, "reflectance_percent": 53}, "interband_ε2": {"0.5 eV": 118, "0.75 eV": 42, "1 eV": 31, "1.25 eV": 35, "1.5 eV": 28, "2 eV": 24, "3 eV": 20, "5 eV": 9.0}, "colour_CIELAB": {"L*": 79, "a*": 0, "b*": -6, "C*": 6}, "sunlight_absorbed_by_an_opaque_piece_percent": 39, "daylight_through_a_10_nm_film_percent": 16, "width_of_hyperbolic_range_eV": 0.0, "absorption_of_a_small_sphere_in_water_um2_per_um3": {"400 to 700 nm": 9.9, "700 to 1350 nm": 4.8}, "mean_interband_ε2_from_800_to_2500_nm": 42}, "ground_state": {"method": "r²SCAN", "program": "dft", "energy_above_hull_meV_per_atom": 115, "magnetic_order": "none"}, "notes_on_the_results": {"notes": ["The free electrons' plasma energy is 3.42 eV (4.0 along a, 3.0 along b and 3.1 along c). The plasmon is given for light polarised along a, where the crystal conducts best. That polarisation's ε₁ first rises through zero at 1.93 eV, but with an ε₂ of 20 that is too damped to count as a plasmon. The lowest zero that is sharp, or has little loss, is the plasmon at 20.00 eV.", "Up to 8 eV, the mean ε₂ of the transitions between bands has a local peak of 31 at 2.5 eV. For light polarised along a, the ε₂ of the transitions between bands is already over 1 at 0.3 eV, the lowest energy that is looked at, so no onset is given. A clear window, in which it stays under 1 just above the plasmon, is looked for only where the plasmon lies under 5 eV.", "At 633 nm, depending on the polarisation, it reflects 53% along a, 52% along b and 54% along c, a contrast of 2 points.", "The absorption of a small sphere of it in water has no strong, clear peak between 0.5 and 5 eV, but rises to 56 μm² per μm³ by 5 eV. The sphere's plasmon needs ε₁ near −3.5 and a small ε₂.", "From 1.48 eV to 1.93 eV, ε₁ is negative for one polarisation and positive for another, and that is the widest of several such stretches. But to count as hyperbolic it has to be larger in size than ε₂ in both, and no such range is 0.05 eV wide. Within that stretch it comes nearest at 1.66 eV, where ε is −8.8 + 26i along a, 0.86 + 20i along b and 7.4 + 21i along c."]}, "run_times": {"this_property": ["r²SCAN single point with independent-particle optics (6 atoms, 576 k-points, 288-point k-mesh for the optics, 117 bands, k·p interpolation between the k-points): 2.5 min on 4 vCPUs (Intel Xeon)."]}}